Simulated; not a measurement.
{"formula": "MoRh4Pt7", "space_group": "P-1", "property": "Bader charges", "method": {"name": "r²SCAN, with Bader's analysis of the density", "program": "our DFT code", "known_error": "In our tests on over 100 crystals, our DFT code's and VASP's mean charges of an element differed by 0.01 e in the median, and by about 0.3 e at most, in perchlorates, where our DFT code's match a calculation with all the electrons."}, "notes": ["Sites are numbered by element in the order of the structure's list, and are given only where an element's atoms differ by 0.05 e or more.", "A Bader charge is not an oxidation state: in a salt it's usually smaller, and in an alloy it also counts how the atoms share the space.", "Our own script averages the atoms' charges, and gives any maximum of the density on a bond between two like atoms of a non-metal or metalloid to those atoms.", "Electrons between the atoms, as in an electride, count as an atom's unless the density has a maximum there.", "The values leave out spin–orbit coupling."], "values": {"mean_charges_e": {"Mo": 1.27, "Rh": 0.15, "Pt": -0.27}, "charges_of_unlike_sites_e": {"Rh1": 0.2, "Rh2": 0.1, "Pt1": -0.32, "Pt2": -0.24, "Pt3": -0.27, "Pt4": -0.27}, "mean_basin_volumes_Å3": {"Mo": 12.0, "Rh": 13.7, "Pt": 15.7}}, "structure": {"cell": {"a": 4.777, "b": 5.493, "c": 7.276, "alpha": 100.92, "beta": 108.99, "gamma": 90.03}, "sites": [["Mo", "1a", 0, 0, 0], ["Rh", "2i", 0.1685, 0.4137, 0.6626], ["Rh", "2i", 0.3333, 0.8341, 0.3288], ["Pt", "1c", 0, 0.5, 0], ["Pt", "2i", 0.1602, 0.9178, 0.6662], ["Pt", "2i", 0.3271, 0.3319, 0.3287], ["Pt", "2i", 0.4992, 0.7527, 1]], "relaxed_in": "r²SCAN", "starting_structure": "a calculated one from the Alexandria database"}, "ground_state": {"method": "r²SCAN", "program": "our DFT code", "energy_above_hull_meV_per_atom": 43, "magnetic_order": "none"}, "run_times": {"this_property": ["Our DFT code, r²SCAN single point with Bader charges (12 atoms, 540 k-points): 31 s on 16 vCPUs (AMD EPYC)."]}}